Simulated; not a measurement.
{"formula": "SrTiAsF", "space_group": "P4/nmm", "property": "orbital make-up of the electronic states", "method": {"name": "r²SCAN, with Löwdin's projections of the states", "program": "our DFT code", "known_error": "In our tests on 61 crystals, our DFT code and VASP agreed within 0.05 eV on a centre and 1 point on a share nine times in ten, but another choice of orbitals often changes a share by 10 to 60% of itself, and typically moves a centre by 0.1 eV, or by 0.3 for an early metal's d and 0.7 for a metal's p."}, "notes": ["Our DFT code projects the states on free atoms' orbitals, made orthogonal by Löwdin's method, and our own script averages over energy, so counts and shares are approximate.", "A shell's centre is the mean energy of the middle 80% of its filled states, over all its element's atoms, and its marks are the means around their 10% and 90% points. Its count includes its share of the bonds, so a formally empty shell has one too.", "What a shell has below the lowest energy that is counted, as in the 2s bands of N, O and F, is left out, so its count can be short.", "Energies are from the Fermi level, and states are counted down to −12 eV, or −17 for As 4s. A shell may have gaps between its marks, so its centre is a mean and needn't be a level. Weight in a distant band can pull a mark far out, and the centre too.", "Densities of states are of both spins, and are converged to about 5%, except beside narrow peaks and in dips. Those at the Fermi level are averaged over about 0.1 eV, so beside a steep edge they take in its tail.", "The rest of the states lies in shells that aren't named, such as most elements' outer s, or in no orbital, as between the atoms. Most metals' empty p shells aren't projected on, so their neighbours' counts and shares take in part of that weight.", "The empty d shell of Sr is projected on for the shares, and not for the counts.", "The d shell of Sr is wide enough to take in part of the neighbours' states, so its weight at the Fermi level can be too high.", "The remaining notes are on the crystal's structure and ground state.", "r²SCAN can give a metal moments that are too large, or that the real one lacks, and can choose the wrong order."], "caution": "The crystal's structure or ground state is in some doubt; see the notes after the results.", "structure": {"origin_choice": 2, "cell": {"a": 4.096, "c": 9.456}, "sites": [["Sr", "2c", 0.25, 0.25, 0.3527], ["Ti", "2a", 0.75, 0.25, 0], ["As", "2c", 0.25, 0.25, 0.8242], ["F", "2b", 0.75, 0.25, 0.5]], "relaxed_in": "r²SCAN", "starting_structure": "a calculated one from the Open Quantum Materials Database"}, "values": {"filled_shells": {"Ti 3d": {"electrons_per_atom": 2.9, "centre_eV": -1.87, "lower_mark_eV": -4.6, "upper_mark_eV": -0.3}, "As 4s": {"electrons_per_atom": 1.7, "centre_eV": -11.1, "lower_mark_eV": -11.5, "upper_mark_eV": -9.3}, "As 4p": {"electrons_per_atom": 4.3, "centre_eV": -3.02, "lower_mark_eV": -4.3, "upper_mark_eV": -1.9}, "F 2p": {"electrons_per_atom": 5.8, "centre_eV": -6.64, "lower_mark_eV": -7.1, "upper_mark_eV": -6.1}}, "states_at_the_fermi_level_per_eV_per_atom": 0.21, "mean_states_per_eV_per_atom_in_ranges_from_the_fermi_level": {"−1.5 to 0 eV": 0.28, "−0.3 to 0 eV": 0.33, "0 to 0.3 eV": 0.34, "0 to 1.5 eV": 0.43}, "shares_at_the_fermi_level_percent": {"Ti 3d": 80, "Sr 4d": 8, "As 4p": 3, "the rest": 8}, "states_at_the_fermi_level_per_eV_per_atom_of_its_element": {"Sr 4d": 0.069, "Ti 3d": 0.66, "As 4s": 0.004, "As 4p": 0.022, "F 2p": 0.002}}, "ground_state": {"method": "r²SCAN", "program": "our DFT code", "energy_above_hull_meV_per_atom": 42, "magnetic_order": "ferromagnetic", "kind_of_order_is_decided_in_this_method": false}, "notes_on_the_results": {"notes": ["Within 1.5 eV of the Fermi level the density of states, per eV and atom and averaged over about 0.1 eV, is highest (0.72) at +1.15 eV. It stays above half of that from +0.58 to +1.33 eV. Within 1.5 eV of the Fermi level it is lowest (0.20) at −0.05 eV.", "The remaining notes are on the crystal's structure and ground state.", "The magnetic order is undecided, since the lowest states are too close to rank with confidence."]}, "run_times": {"this_property": ["Our DFT code, r²SCAN single point with density of states, 2 runs (8 atoms, 324 k-points, 1,792-point k-mesh for the density of states, spin-polarised): 88 s to 1.8 min each on 16 vCPUs.", "Of these, the runs added for the analysis of the shells (methods run: r²SCAN) used 23 vCPU-minutes.", "Of these, the runs added for the analysis of the Fermi level (methods run: r²SCAN) used 28 vCPU-minutes.", "A calculation may also rest on runs that weren't added for it."]}}